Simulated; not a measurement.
{"formula": "La3NiAl2O9", "space_group": "P-3m1", "property": "magnetic ground state among collinear orders", "method": {"name": "r²SCAN+U (U = 2.4 eV on Ni)", "program": "dft", "known_error": "On oxides and halides with a U in our tests, it told rightly whether a magnet has a net moment or is an antiferromagnet in 158 of 184, missed measured ordered moments by 0.3 μB on average, and gave an order to 10 of 11 that really have none. Its competing phases and elements may have used any of our builds. Put on one zero, their energies agreed within 0.13 meV per atom in nine of ten, but about one magnetic run in fifty ended in another state."}, "notes": ["The moments are spins alone, and a site's is that within a sphere whose radius is about 0.4 of its atom's shortest bond.", "A label such as O2 counts that element's sites, in the structure's order.", "The polarisation is averaged over about 0.1 eV."], "caution": "Some of these results are doubtful; see the notes after them.", "values": {"magnetic_order": "ferromagnetic", "kind_of_order_is_decided_in_this_method": false, "net_moment_μB_per_formula_unit": 1.0, "magnetisation_T": 0.07, "site_moments_μB": {"Ni": 1.19, "O2": -0.04}, "spin_polarisation_at_fermi_level_percent": 100, "whole_band_gap_of_the_insulating_spin_eV": 3.59, "list_of_orders": [{"order": "parallel spins", "energy_meV_per_magnetic_atom": 0}, {"order": "spins opposed in none of the Ni–Ni pairs at 5.38 Å and all at 6.61 Å", "energy_meV_per_magnetic_atom": 2.2}, {"order": "spins opposed in 1/3 of the Ni–Ni pairs at 5.38 Å and all at 6.61 Å", "energy_meV_per_magnetic_atom": 44}, {"order": "spins opposed in 2/3 of the Ni–Ni pairs at 5.38 Å and all at 6.61 Å", "energy_meV_per_magnetic_atom": 84}]}, "structure": {"cell": {"a": 5.375, "c": 6.609}, "sites": [["La", "1a", 0, 0, 0], ["La", "2d", "1/3", "2/3", 0.3409], ["Ni", "1b", 0, 0, 0.5], ["Al", "2d", "1/3", "2/3", 0.8415], ["O", "3e", 0.5, 0, 0], ["O", "6i", 0.1702, 0.8298, 0.6694]], "relaxed_in": "r²SCAN+U (U = 2.4 eV on Ni)", "starting_structure": "a calculated one from the Alexandria database"}, "ground_state": {"method": "r²SCAN+U", "program": "dft", "energy_above_hull_meV_per_atom": 43}, "notes_on_the_results": {"notes": ["By their coarse meshes of k-points, the list's energies can be several meV off.", "The magnetic order is undecided, since the lowest states are too close to rank with confidence. One of them has opposed spins and no net moment, and the values are for another.", "This is the lowest state found from six collinear starts. The list's distances and energies, per Ni, are from rougher runs with fewer k-points, on the structure relaxed from parallel spins. With the full k-points, and relaxed only where that promised a gain, the best other state lies 3.3 meV per Ni higher. The list leaves out further states, from +87 up.", "The Ni ions lie on a symmetry axis and, by a rough count from the net moment, may have their d level partly filled, and no run started from a Jahn–Teller distortion that alternates from ion to ion. So r²SCAN+U could have missed a gap that needs such a distortion, or an order of the orbitals or charges.", "The electrons with a U may settle in several states, and this is the lowest that a search found in this cell.", "The ground state's Fermi level lies about 0.3 eV below a gap of about 2.4 eV, with 1 hole between them for every 15 atoms. It is a half-metal, with its gap in the minority spin.", "The crystal comes out as a metal with its U, which suits insulators: a U favours moments, and an order of charges or orbitals that would open a gap can be missed."]}}